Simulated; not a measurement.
{"formula": "TlHoGeCl6", "space_group": "P312", "property": "refractive index and optical absorption", "method": {"name": "r²SCAN+rVV10 by independent particles, moved to HSE06's gap, without excitons, local fields, phonons or spin–orbit coupling", "program": "our DFT code", "known_error": "We have no test with 4f electrons held in the core, and in our tests on 54 other crystals with direct gaps over 1.2 eV, it missed the refractive index measured below the gap by 3% on average."}, "notes": ["The 4f electrons of Ho are held in the core, so every transition from or to them is missing, and the real crystal can absorb light below these onsets.", "The onsets share the error of HSE06's gap. In our tests on ten halides of Tl or Pb, HSE06 without spin–orbit coupling missed the measured gap by 0.3 eV on average, either way.", "In our tests on five halides of Tl or Pb, HSE06's gap with the coupling was 0.4 to 1.0 eV narrower than the measured one.", "Coordinates of k are in the reciprocal axes of the conventional cell.", "The remaining notes are on the crystal's structure and ground state.", "Ho is calculated as trivalent, with its 4f electrons held in the core, so their moment and levels are left out. Its PAW file is pslibrary's, regenerated with an added f projector that was set by agreement with VASP.", "The gap in r²SCAN+rVV10 is usually too narrow, but the 4f levels that are left out, above all Pr's and Tb's, can really lie inside a wide gap, and make the real one narrower still.", "With spin–orbit coupling a gap in r²SCAN+rVV10 is usually too narrow, so it needn't be nearer the real one than the gap without.", "The ground state's values with spin–orbit coupling are our DFT code's without it, plus the changes that VASP finds in r²SCAN, since our DFT code can't add it with our PAW files that hold 4f electrons in the core."], "caution": "Some of these results are doubtful; see the notes after them.", "structure": {"cell": {"a": 6.902, "c": 6.601}, "sites": [["Tl", "1a", 0, 0, 0], ["Ho", "1d", "1/3", "2/3", 0.5], ["Ge", "1f", "2/3", "1/3", 0.5], ["Cl", "6l", 0.0039, 0.3774, 0.272]], "relaxed_in": "r²SCAN+rVV10", "starting_structure": "a calculated one from the Alexandria database"}, "values": {"refractive_index_at_long_wavelengths": 1.92, "electronic_permittivity": 3.68, "refractive_index_at_589_nm": 1.98, "refractive_index_at_589_nm_by_polarisation": {"across c": 1.99, "along c": 1.95}, "birefringence_at_long_wavelengths": 0.031, "birefringence_at_589_nm": 0.036, "abbe_number": 22, "onset_of_direct_absorption_at_1_per_μm_eV": 4.79, "onset_above_band_gap_eV": 0.22, "onset_of_direct_absorption_at_10_per_μm_eV": 4.83, "direct_absorption_at_589_nm_per_μm": 0, "efficiency_of_an_ideal_solar_cell_0.5_μm_thick_by_direct_absorption_percent": 0.0}, "ground_state": {"method": "r²SCAN+rVV10", "program": "our DFT code", "energy_above_hull_meV_per_atom": 46, "magnetic_order_without_4f_moments": "none"}, "notes_on_the_results": {"notes": ["Every transition is moved up by 0.63 eV, which makes the least direct gap 4.79 eV, as in HSE06. The band gap in HSE06 is 4.57 eV, and without phonons nothing is absorbed between the two.", "The transition across r²SCAN+rVV10's least direct gap, at a point near k = (0.67, −0.33, 0.14), is allowed: its Kane energy 2|p|²/m is 2.03 eV, as a mean over polarisations (3.0 across c and 0.00 along c).", "The polarisations' onsets lie close together: their spread, from where one reaches 1 per μm to where all do, is 0.02 eV.", "Up to 12 eV, the mean ε₂, smoothed by 0.1 eV, has peaks of 6.9 at 5.3 eV, 6.4 at 7.0 eV and 3.0 at 9.9 eV.", "Spin–orbit coupling, which is left out, narrows the least direct gap by an estimated 0.15 eV, and may move the onsets by as much.", "The remaining notes are on the crystal's structure and ground state.", "The ground state's band edges weren't searched for again with spin–orbit coupling, so its gap with that may be too wide."]}, "run_times": {"this_property": ["Our DFT code, HSE06 single point with band energies (9 atoms, 3×3×3 k-mesh, bands at 6 k-points): 34 s on 16 vCPUs (AMD EPYC).", "Our DFT code, r²SCAN+rVV10 single point with independent-particle optics (9 atoms, 80 k-points, 94 bands, k·p interpolation between the k-points): 64 s on 4 vCPUs (Intel Xeon).", "Our DFT code, r²SCAN+rVV10 single point with independent-particle optics (9 atoms, 80 k-points, 1 k-point for the optics, 29 empty bands): 42 s on 4 vCPUs (Intel Xeon).", "Together these used 16 vCPU-minutes."]}}